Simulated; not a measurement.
{"formula": "Sr4Zr3TiO12", "space_group": "P-1", "property": "point defect", "of": {"defect": "O vacancy", "site": ["O", "2i", 0.4424, 0.4916, 0.2592]}, "method": {"name": "DD-RSH-CAM supercell at one k-point, with the atoms held where r²SCAN left them after a search in PBEsol, and corrected for its size", "program": "VASP 6.6.1, with our DFT code for the band gap and the permittivities, and pydefect 0.10.1 for the correction", "known_error": "Seven anion vacancies' levels were 0.2 eV from measured ones on average."}, "notes": ["VASP then ran DD-RSH-CAM on three of the defect's structures and on the perfect cell, with the atoms held. Those are the states that were stable in r²SCAN or might become so, and the hybrid hasn't tested any other charge. The valence-band top is the perfect cell's highest level, moved by r²SCAN's step from its k-point to the true top, and the gap of 5.5 eV is DD-RSH-CAM's by our DFT code. DD-RSH-CAM's share of exact exchange falls from 100% at short range to 22% at long range, which is the inverse of the crystal's electronic permittivity, and is half way between at 0.3 Å. Where a band edge is made of d levels whose shell isn't full, DD-RSH-CAM's gap can be far too wide: by 1 to 3 eV in the monoxides from MnO to NiO (Liu et al., 2020, J. Phys.: Condens. Matter 32, 015502). In our tests it is 0.7 eV too wide in TiO₂, whose shell is empty, and in LiCoO₂, whose cobalt has no moment, it is 6.5 eV where HSE06 gives 4.2.", "The remaining notes are on the crystal's structure and ground state.", "In a wide-gap oxide of Ti, V, Nb, Ta, Mo or W, the gap in r²SCAN is typically 0 to 15% below the measured edge of absorption, by our tests."], "caution": "Some of these results are doubtful; see the notes after them.", "values": {"host_band_gap_eV": 5.54, "stable_charges": null, "transition_levels": [{"charges": "+2/+1", "above_valence_band_eV": null, "below_conduction_band_eV": null}, {"charges": "+1/0", "above_valence_band_eV": null, "below_conduction_band_eV": null}]}, "structure": {"cell": {"a": 5.736, "b": 5.742, "c": 8.138, "alpha": 89.94, "beta": 89.97, "gamma": 89.94}, "sites": [["Sr", "2i", 0.0022, 0.4805, 0.7416], ["Sr", "2i", 0.4975, 0.9778, 0.7421], ["Zr", "1a", 0, 0, 0], ["Zr", "1b", 0, 0, 0.5], ["Zr", "1e", 0.5, 0.5, 0], ["Ti", "1h", 0.5, 0.5, 0.5], ["O", "2i", 0.0636, 0.9849, 0.2511], ["O", "2i", 0.2023, 0.7017, 0.9663], ["O", "2i", 0.2417, 0.7264, 0.5309], ["O", "2i", 0.2735, 0.241, 0.5287], ["O", "2i", 0.2985, 0.2022, 0.9694], ["O", "2i", 0.4424, 0.4916, 0.2592]], "relaxed_in": "r²SCAN", "starting_structure": "a calculated one from the Materials Project"}, "ground_state": {"method": "r²SCAN", "program": "our DFT code", "energy_above_hull_meV_per_atom": 14, "magnetic_order": "none"}, "notes_on_the_results": {"notes": ["Charges from +2 to 0 were calculated, in a supercell of 80 atoms whose images lie 11.5 Å apart. There, at one mean-value k-point, away from Γ, VASP relaxed eight defect structures with PBEsol, and then, with r²SCAN, the best at each charge that the defect held. A relaxation stops, often at its first step in the second functional, once it is predicted to gain under 4 meV more in the first or 8 meV in the second, and that gain is counted. One that runs out of steps may have up to 50 meV left. The size correction (after Kumagai and Oba) uses a static permittivity of 65 to over 200 by axis. Of three sites it is on the one that is lowest at a charge of +2, by 0.37 and 0.59 eV in PBEsol. Its other charges were started only there, and on another site its levels may differ. Of the six sites that O has, only three were calculated.", "The study in r²SCAN has these doubts. An electron traps itself beside it by 0.24 eV, and in the perfect crystal by 0.28 eV, so the defect hardly binds it, and the energy and levels at a charge of +1 aren't counted. The hybrid ran only on its structures, so a level beside a charge of +1 isn't settled here either.", "As the Fermi level rises through the gap, the defect's charge seems to go from +2 to +1, then 0. (+2/+1) isn't settled, and came out 4.47 eV above the valence-band top and 1.07 eV below the conduction-band bottom. (+1/0) isn't settled, and came out 5.37 eV above the valence-band top and 0.17 eV below the conduction-band bottom. No negative state was found to be stable in the gap.", "Counting from the valence-band top, the study from r²SCAN's energies, in HSE06's gap of 4.2 eV, has (+2/+1) at 4.00 eV; (+1/0) unsettled at 4.22 eV. That puts (+2/+1) 0.24 eV below HSE06's conduction-band bottom. That study's energy at a charge of +1 isn't plain r²SCAN's, whose self-interaction tends to spread a carrier. The trapped electron's energy is taken from its orbital, as calculated in the same structure without that carrier. Not all of that study's levels are settled.", "At a charge of +2, its nearest Ti (at first 1.99 Å away) moves about 0.25 Å outwards, and its nearest Zr (at first 2.14 Å away) moves about 0.2 Å outwards. At a charge of +1, with one unpaired electron and 96% of the atoms' spin on one Ti, its nearest Ti (at first 1.99 Å away) moves about 0.3 Å outwards, and its nearest Zr (at first 2.14 Å away) moves about 0.2 Å outwards. At a charge of 0, its nearest Ti (at first 1.99 Å away) moves about 0.1 Å outwards, and its nearest Zr (at first 2.14 Å away) moves about 0.1 Å outwards.", "At a charge of +1, DD-RSH-CAM leaves a force of 1.5 eV/Å, net of any in the perfect cell, on an atom, so that state might gain up to some tenths of an eV by relaxing.", "No run was made at a negative charge, since the search stops where PBEsol shows no level of the defect's own for more electrons, so such a state isn't ruled out."]}, "run_times": {"this_property": ["Our DFT code, r²SCAN DFPT permittivity and Born charges with their ground state (20 atoms, 36 k-points, further k-points of its own for the field's response): 29 s on 16 vCPUs (AMD EPYC).", "Our DFT code, RPA@r²SCAN dielectric matrix at one q-point with its ground state (20 atoms, 2 k-points, 1,118 empty bands, 150 eV screening cutoff): 31 s on 16 vCPUs (Intel Xeon).", "Our DFT code, DD-RSH-CAM single point (20 atoms, 24 k-points): 49 s on 16 vCPUs (Intel Xeon).", "Our DFT code, r²SCAN single point (20 atoms, 36 k-points): 22 s on 4 vCPUs (Intel Xeon Platinum 8488C).", "Our DFT code, HSE06 single point (20 atoms, 24 k-points): 62 s on 16 vCPUs (AMD EPYC).", "Our DFT code, r²SCAN single point with band energies (20 atoms, 64 k-points, bands at 4 k-points): 23 s on 4 vCPUs (Intel Xeon Platinum 8488C).", "Our DFT code, r²SCAN DFPT Γ-point phonons, permittivity and Born charges with their ground state (20 atoms, 36 k-points, further k-points of its own for the field's response): 3.0 min on 4 vCPUs (Intel Xeon 6975P-C).", "Our DFT code, r²SCAN DFPT Γ-point phonons with their ground state (20 atoms, 150 k-points): 2.1 min on 16 vCPUs (AMD EPYC).", "pydefect, finite-size charge corrections, 11 runs: 2 to 4 s each on 4 vCPUs, summing to 28 s.", "Its runs, timed or not, include those on the perfect crystal, and the semilocal search for the defect's structures."]}}